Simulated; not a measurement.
{"formula": "La2IrAg", "space_group": "Pnma", "property": "Mössbauer parameters", "of": {"nucleus": "193Ir"}, "method": {"name": "r²SCAN", "program": "dft", "known_error": "These runs use's own PAW data, which differ from the ground state's."}, "notes": ["Spin–orbit coupling is left out, which can move the gradients at and beside Ir. In our tests it moved some heavy elements' by next to nothing, and Bi's in Bi₂Se₃ by over half.", "Where the asymmetry is near 1, the signs and Vzz's axis say little."], "structure": {"cell": {"a": 7.602, "b": 7.524, "c": 7.586}, "sites": [["La", "8d", 0.1769, 0.0034, 0.1801], ["Ir", "4c", 0.3897, 0.25, 0.3945], ["Ag", "4c", 0.5012, 0.25, 0.0033]], "relaxed_in": "r²SCAN", "starting_structure": "a calculated one from the Open Quantum Materials Database"}, "values": {"sites": {"Ir": {"isomer_shift_mm_per_s": 2.98, "quadrupole_splitting_mm_per_s": 2.26, "Vzz_1e21_V_per_m2": 13.1, "asymmetry": 0.86, "Vzz_axis": "along b"}}}, "ground_state": {"method": "r²SCAN", "program": "dft", "energy_above_hull_meV_per_atom": 48, "magnetic_order": "none"}, "notes_on_the_results": {"notes": ["The parameters are for atoms at rest. Velocities are for the γ ray of 73 keV. The splitting has the sign of eQVzz, for the ground level's tabulated quadrupole moment Q of +751 mb (Stone, IAEA, INDC(NDS)-0833, 2021).", "By Löwdin's projections in the DFT code, Ir's d orbitals hold 8.15 electrons, and dxy + dx²−y² − (dxz + dyz)/2 − dz² is +0.04, with z along the axis of Vzz. These counts move charge from anions to cations, so they compare only between sites with like neighbours, and to about 0.03 electron. A positive imbalance makes Vzz more positive, but uneven p orbitals, which aren't counted, often outweigh it.", "The isomer shift is against Ir metal, from the density at the nucleus by a straight line that is fitted to the measured shifts of 7 sites. So few sites make the known error itself unsure, and five of them are complex ions, which we calculated in salts of our own choice.", "The remaining notes are on the crystal's structure and ground state.", "The crystal lies 48 meV per atom above another structure of this formula, one built by analogy with a form of La₂CoAg, in space group P2_1/m."]}, "run_times": {"this_property": ["r²SCAN single point with electric field gradients (16 atoms, 432 k-points): 1.9 min on 4 vCPUs (Intel Xeon).", "r²SCAN single point with electric field gradients on a coarser k-mesh as a check (16 atoms, 200 k-points): 2.7 min on 4 vCPUs (Intel Xeon).", "r²SCAN single point (16 atoms, 200 k-points): 15 s on 16 vCPUs (AMD EPYC).", "Together these used 22 vCPU-minutes."]}}